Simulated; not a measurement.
{"material": "amorphous C₄₂B₃₀N₂₂H₆ at 3.094 g/cm³", "family": "covalent amorphous films", "design": {"base": "C", "second": "H", "second_percent": 6, "third": "B", "third_percent": 30, "fourth": "N", "fourth_percent": 22, "packing": 93}, "nominal_atomic_percent": {"B": 30.0, "C": 42.0, "H": 6.0, "N": 22.0}, "method": "One cell of this glass, which learned potentials quenched from the melt and DFT then relaxed. One cell's values scatter about the glass's. Springs hindered gas molecules from forming while it was hot, and where there is Si they also hinder any O from bonding to C or H. The density is an input. So fast a quench leaves far more dangling bonds than a real film has, and the composition may really crystallise or unmix. VASP then calculated the cells in r²SCAN+rVV10 at one k-point, without spin. A cell counts as relaxed if no force is over 0.15 eV/Å. A learned potential proposes how the ions follow a strain or a field, and directions in which it slides are pinned. That can leave one cell's modulus a fifth too high. The moduli are Voigt's averages, an upper bound. Neighbours are counted within 0.4 Å of the sum of their covalent radii but not across four-membered rings, and their means are over the atoms other than hydrogen. The mean bond length averages each kind of bond's median, and leaves out bonds to hydrogen. The formation energy is from the elements' crystals and molecules, whose runs had their own cutoff and k-meshes, with no correction. The electrons' responses are plain r²SCAN's. The spectrum is of independent electrons on a finer mesh, with the empty bands raised by HSE06's shift. The index is at 633 nm, from ε∞ in a finite field, with that spectrum's dispersion. A defect's absorption can pull a cell's index below √ε∞.", "check_against_measurements": {"summary": "Against measurements on deposited films, at their measured densities, this method's mean error, and its root-mean-square error in a change, were: Young's modulus 15% high and 31% (9 cases, and 4 with no value); index 31% high and 76% (10 cases, and 7 with no value); dielectric constant κ 4% low and 23% (13 cases, and 1 with no value). Over amorphous materials of all sorts, they were 1% high and 2% for 50 bond lengths, and 1% high and 13% for 53 coordination numbers. The index did no better than predicting no change. No formation energy or thermal conductivity was compared.", "properties": {"Young's modulus": {"bar": "missed, with an error in a change of 31%, against a bar of 22% and 143% for predicting no change", "least_change_taken_as_resolved": "37%"}, "dielectric constant κ": {"bar": "missed, with an error in a change of 23%, against a bar of 15% and 40% for predicting no change", "least_change_taken_as_resolved": "27%"}, "mean bond length": {"bar": "missed, with an error in a change of 2.7% among films, against a bar of 2% and 22% for predicting no change", "least_change_taken_as_resolved": "4%"}, "mean coordination number": {"bar": "missed, with an error in a change of 13% (15% among films), against a bar of 10% and 69% for predicting no change", "least_change_taken_as_resolved": "17%"}}, "failed": {"refractive index": "an error in a change of 76%, against a bar of 3.5% and 18% for predicting no change"}}, "atoms_in_the_cell": {"B": 32, "C": 45, "H": 7, "N": 23}, "density_g_per_cm3": 3.094, "youngs_modulus_gpa": 567.658, "mean_coordination": 3.85, "mean_bond_length_angstrom": 1.544, "formation_energy_ev_per_atom": 0.058, "pressure_gpa": 22.555, "bulk_modulus_gpa": 326.846, "shear_modulus_gpa": 234.465, "hse06_gap_between_levels_at_gamma_ev": 0.775, "failures": ["It gave no response to a field. Its ε∞ was very uneven or far too large, as a level in the gap can make it, and is left out."], "structure_from_the_learned_potential": {"cubic_cell_side_angstrom": 8.673, "positions_angstrom": {"B": [[2.647, 2.214, 5.047], [2.041, 7.467, 4.822], [4.853, 2.016, 7.689], [6.377, 3.574, 6.854], [8.412, 3.569, 7.905], [5.345, 1.823, 3.63], [7.673, 7.734, 2.658], [4.73, 0.36, 0.712], [1.752, 7.033, 2.269], [8.334, 6.277, 1.131], [6.345, 6.509, 2.227], [4.467, 5.527, 7.648], [6.444, 3.942, 4.39], [7.116, 1.353, 0.165], [2.514, 1.116, 8.553], [0.443, 8.296, 8.301], [8.598, 5.306, 5.98], [0.574, 6.417, 3.761], [3.853, 0.185, 2.082], [1.293, 2.939, 1.054], [3.84, 0.526, 6.755], [6.903, 7.853, 0.943], [0.813, 3.86, 3.898], [2.891, 5.191, 3.83], [0.444, 0.371, 3.79], [2.794, 7.03, 0.191], [7.442, 6.16, 4.624], [8.514, 7.91, 5.948], [7.066, 5.94, 7.146], [7.347, 2.994, 2.413], [5.857, 8.191, 4.103], [0.373, 2.522, 6.072]], "C": [[2.819, 4.847, 1.085], [4.86, 4.26, 6.845], [6.19, 0.1, 6.488], [5.215, 1.086, 6.313], [8.666, 2.689, 3.28], [4.745, 6.513, 2.416], [7.62, 0.517, 6.381], [2.51, 3.666, 1.895], [5.308, 5.056, 4.548], [2.095, 4.329, 6.16], [1.943, 5.918, 0.973], [4.887, 3.895, 1.142], [2.672, 1.328, 3.678], [4.24, 6.533, 0.998], [4.368, 4.35, 5.443], [5.249, 2.055, 5.227], [8.5, 5.089, 4.386], [7.648, 4.523, 7.049], [4.051, 2.88, 5.455], [1.992, 6.775, 6.41], [6.578, 2.827, 5.495], [8.403, 1.629, 4.21], [1.759, 2.377, 8.179], [3.841, 2.98, 2.076], [2.231, 8.521, 1.848], [0.426, 2.185, 7.525], [7.406, 4.105, 1.331], [7.437, 0.587, 2.704], [7.743, 1.819, 5.467], [4.874, 3.958, 2.592], [3.978, 3.089, 7.03], [7.797, 1.576, 1.678], [4.122, 5.056, 0.583], [0.159, 4.015, 0.664], [1.507, 0.859, 2.722], [4.344, 7.748, 3.026], [4.477, 5.243, 3.282], [4.297, 7.943, 4.421], [8.275, 0.944, 7.813], [2.601, 3.487, 7.43], [6.165, 3.696, 0.453], [3.006, 0.094, 4.674], [3.272, 6.721, 7.345], [5.45, 7.607, 6.978], [0.61, 1.938, 2.066]], "H": [[5.491, 5.955, 5.114], [4.207, 7.017, 4.964], [1.547, 0.015, 6.608], [0.751, 5.536, 8.118], [5.047, 6.969, 0.433], [6.143, 4.577, 8.497], [2.694, 4.273, 8.158]], "N": [[7.722, 6.621, 6.024], [3.938, 1.654, 2.81], [0.648, 5.408, 0.494], [3.1, 4.934, 5.323], [1.01, 7.82, 6.928], [8.038, 7.408, 0.216], [5.751, 6.392, 7.431], [6.1, 0.234, 0.462], [6.795, 7.085, 3.711], [0.215, 6.933, 2.395], [1.398, 3.269, 5.343], [2.055, 4.138, 3.162], [5.968, 3.185, 3.16], [4.132, 7.784, 6.953], [2.102, 6.478, 3.668], [3.94, 1.069, 8.408], [6.237, 0.672, 3.383], [1.934, 8.482, 0.373], [7.168, 5.49, 1.591], [0.542, 7.843, 4.614], [6.23, 2.56, 8.227], [1.285, 5.482, 6.538], [2.714, 0.903, 5.896]]}}, "structure_relaxed_by_dft": {"cubic_cell_side_angstrom": 8.673, "positions_angstrom": {"B": [[2.605, 2.21, 5.017], [2.054, 7.46, 4.846], [4.754, 1.943, 7.576], [6.335, 3.553, 6.848], [8.369, 3.609, 8.022], [5.316, 1.847, 3.6], [7.676, 7.788, 2.69], [4.704, 0.382, 0.701], [1.802, 7.042, 2.271], [8.398, 6.369, 1.136], [6.351, 6.572, 2.363], [4.434, 5.54, 7.598], [6.472, 3.953, 4.328], [6.865, 1.224, 8.368], [2.468, 1.125, 8.541], [0.429, 8.336, 8.319], [8.576, 5.282, 6.004], [0.589, 6.418, 3.761], [3.872, 0.208, 2.063], [1.335, 2.966, 1.07], [3.822, 0.528, 6.799], [6.939, 7.956, 0.995], [0.801, 3.862, 3.893], [2.887, 5.211, 3.814], [0.51, 0.297, 3.801], [2.841, 7.063, 0.164], [7.452, 6.15, 4.643], [8.516, 7.894, 5.98], [7.025, 5.91, 7.137], [6.943, 3.019, 1.912], [5.912, 8.229, 4.423], [0.361, 2.537, 6.092]], "C": [[2.855, 4.873, 1.095], [4.836, 4.233, 6.851], [6.157, 8.642, 6.101], [5.197, 1.074, 6.196], [0.163, 2.573, 3.307], [4.762, 6.509, 2.406], [7.612, 0.512, 6.32], [2.499, 3.695, 1.898], [5.304, 5.033, 4.518], [2.083, 4.346, 6.151], [2.015, 6.002, 1.004], [4.785, 3.771, 1.098], [2.682, 1.311, 3.678], [4.337, 6.514, 0.952], [4.338, 4.36, 5.404], [5.211, 2.085, 5.203], [8.454, 5.046, 4.396], [7.604, 4.524, 7.142], [4.035, 2.904, 5.431], [1.997, 6.778, 6.401], [6.607, 2.855, 5.471], [8.38, 1.558, 4.185], [1.736, 2.41, 8.186], [3.8, 2.987, 2.072], [2.276, 8.503, 1.847], [0.361, 2.257, 7.566], [7.728, 4.307, 1.645], [7.43, 0.666, 2.919], [7.768, 1.809, 5.458], [4.812, 3.952, 2.562], [3.917, 3.074, 6.988], [7.926, 1.799, 2.128], [4.132, 5.011, 0.542], [0.225, 4.11, 0.797], [1.556, 0.81, 2.741], [4.313, 7.745, 2.985], [4.465, 5.241, 3.248], [4.268, 7.919, 4.369], [8.248, 0.974, 7.825], [2.573, 3.495, 7.414], [6.051, 3.307, 0.561], [3.019, 0.098, 4.664], [3.253, 6.73, 7.335], [5.43, 7.572, 6.869], [0.733, 1.912, 2.075]], "H": [[5.495, 5.94, 5.073], [4.176, 6.979, 4.898], [1.518, 0.02, 6.659], [0.821, 5.57, 8.122], [5.184, 6.888, 0.407], [6.415, 4.246, 0.167], [2.673, 4.301, 8.118]], "N": [[7.732, 6.596, 6.053], [3.922, 1.642, 2.797], [0.72, 5.482, 0.5], [3.092, 4.965, 5.324], [1.004, 7.83, 6.945], [8.042, 7.488, 0.272], [5.714, 6.371, 7.359], [6.103, 0.3, 0.462], [6.802, 7.1, 3.76], [0.235, 6.982, 2.417], [1.389, 3.248, 5.331], [2.042, 4.173, 3.169], [5.948, 3.184, 3.087], [4.139, 7.795, 6.908], [2.116, 6.496, 3.68], [3.896, 1.041, 8.373], [6.21, 0.697, 3.495], [1.918, 8.506, 0.373], [7.258, 5.535, 1.671], [0.542, 7.823, 4.64], [6.103, 2.454, 8.049], [1.27, 5.482, 6.531], [2.788, 0.921, 5.862]]}}, "run_times": ["melt and quenches on learned NEPs in LAMMPS, and an anneal on PET-MAD-S 1.6, 6 runs (103 to 107 atoms): 5,211 to 6,112 s each on 4 vCPUs (AMD EPYC).", "r²SCAN+rVV10 relaxation in VASP, 5 runs (103 to 107 atoms): 278 to 801 s each on 16 vCPUs (AMD EPYC, Intel Xeon).", "r²SCAN response to a field in VASP, 3 runs (103 to 107 atoms): 838 to 1,158 s each on 16 vCPUs (AMD EPYC).", "r²SCAN+rVV10 force constants in VASP, 2 runs (104 to 107 atoms): 399 to 921 s each on 16 vCPUs (AMD EPYC, Intel Xeon).", "r²SCAN+rVV10 elastic constants in VASP, 4 runs (104 to 107 atoms): 512 to 762 s each on 16 vCPUs (AMD EPYC, Intel Xeon).", "HSE06 levels in VASP, 3 runs (103 to 107 atoms): 47 to 80 s each on 16 vCPUs (AMD EPYC, Intel Xeon).", "r²SCAN optical spectrum in VASP, 3 runs (103 to 107 atoms): 146 to 262 s each on 16 vCPUs (AMD EPYC).", "r²SCAN+rVV10 force constants in VASP, with no result: 448 s on 16 vCPUs (AMD EPYC).", "r²SCAN+rVV10 elastic constants in VASP, with no result: 646 s on 16 vCPUs (AMD EPYC)."]}